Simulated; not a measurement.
{"formula": "C6H11N2O4P", "space_group": "C222_1", "property": "refractive index and optical absorption", "method": {"name": "r²SCAN+rVV10 by independent particles, moved to HSE06's gap, without excitons, local fields, phonons or spin–orbit coupling", "program": "dft", "known_error": "In our tests on three crystals of molecules or rare-gas atoms the refractive index was 6 to 9% too high, partly because their relaxed cells are denser than the measured ones."}, "notes": ["Local fields, which are strong in a molecule or a molecular ion, would lower the index most along its bonds, and can halve the birefringence, though they hardly changed a carbonate's.", "The onsets rest on HSE06's gap, which is too narrow in such crystals, and leave out excitons, which lower a real edge and so take back much of that error, or reverse it. In our two tests, that gap lay 0.3 and 0.4 eV above the measured edge of absorption.", "Coordinates of k are in the reciprocal axes of the conventional cell.", "The remaining notes are on the crystal's structure and ground state.", "In a crystal of molecules, the gap in r²SCAN+rVV10 was typically 35 to 45% narrower than by G₀W₀ in our tests."], "values": {"refractive_index_at_long_wavelengths": 1.6, "electronic_permittivity": 2.56, "refractive_index_at_589_nm": 1.62, "refractive_index_at_589_nm_by_polarisation": {"along a": 1.64, "along b": 1.55, "along c": 1.66}, "birefringence_at_long_wavelengths": 0.103, "birefringence_at_589_nm": 0.108, "abbe_number": 63, "onset_of_direct_absorption_at_1_per_μm_eV": 6.35, "onset_above_band_gap_eV": 0.09, "onset_of_direct_absorption_at_10_per_μm_eV": 6.61, "direct_absorption_at_589_nm_per_μm": 0, "efficiency_of_an_ideal_solar_cell_0.5_μm_thick_by_direct_absorption_percent": 0.0}, "structure": {"cell": {"a": 6.039, "b": 7.397, "c": 19.107}, "sites": [["C", "8c", 0.0009, 0.1928, 0.0543], ["C", "8c", 0.0559, 0.1082, 0.1249], ["C", "8c", 0.2206, 0.3319, 0.6516], ["H", "4b", 0, 0.4452, 0.25], ["H", "8c", 0.0035, 0.3401, 0.4417], ["H", "8c", 0.0634, 0.0396, 0.8806], ["H", "8c", 0.1232, 0.1532, 0.0153], ["H", "8c", 0.1611, 0.1451, 0.4628], ["H", "8c", 0.2623, 0.1479, 0.3295], ["P", "4b", 0, 0.2566, 0.25], ["O", "8c", 0.0458, 0.3571, 0.6214], ["O", "8c", 0.2345, 0.2478, 0.7125], ["N", "8c", 0.0971, 0.16, 0.3205]], "relaxed_in": "r²SCAN+rVV10", "starting_structure": "a measured one from the Crystallography Open Database"}, "ground_state": {"method": "r²SCAN+rVV10", "program": "dft", "energy_above_hull_meV_per_atom": 243, "magnetic_order": "none"}, "notes_on_the_results": {"notes": ["Every transition is moved up by 1.19 eV, which makes the least direct gap 6.33 eV, as in HSE06. The band gap in HSE06 is 6.26 eV, and without phonons nothing is absorbed between the two.", "The transition across r²SCAN+rVV10's least direct gap, at a point near k = (0.06, 1, 0), is forbidden or nearly so: its Kane energy 2|p|²/m is under 0.01 eV. The first transition at that point whose mean Kane energy is 1 eV or more lies 1.56 eV higher.", "The polarisations' onsets lie close together: their spread, from where one reaches 1 per μm to where all do, is 0.03 eV.", "Up to 13 eV, the mean ε₂, smoothed by 0.1 eV, has peaks of 0.36 at 6.6 eV, 2.4 at 8.5 eV and 2.2 at 10.4 eV.", "The remaining notes are on the crystal's structure and ground state.", "Its volume ends 8% smaller than in the measured structure from which it began. The calculation leaves out thermal and zero-point expansion.", "Another structure of this formula, in space group Pnma, made of separate C₆H₉N₂ and H₂PO₄ groups, lies 125 meV per atom below the crystal."]}, "run_times": {"this_property": ["HSE06 single point with band energies (48 atoms, 15 k-points, bands at 7 k-points): 79 s on 16 vCPUs (Intel Xeon).", "r²SCAN+rVV10 single point with independent-particle optics (48 atoms, 48 k-points, 24-point k-mesh for the optics, 183 bands, k·p interpolation between the k-points): 42 s on 16 vCPUs (Intel Xeon).", "r²SCAN+rVV10 single point with independent-particle optics (48 atoms, 48 k-points, 1 k-point for the optics, 75 empty bands): 36 s on 16 vCPUs (Intel Xeon).", "Together these used 42 vCPU-minutes."]}}